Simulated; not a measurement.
{"formula": "V4O5F7", "space_group": "P2_1", "property": "band gap", "method": {"name": "HSE06, without phonons or spin–orbit coupling", "program": "dft", "known_error": "In our tests on seven magnetic oxides of Ti or V, HSE06's gap was 0.9 to 2.2 eV wider than the measured one."}, "notes": ["Whether the gap is direct is judged in the zone of the magnetic cell, which is twice as large as the crystal's primitive cell and folds its bands.", "Excitations within a partly filled d shell can absorb light far below this gap.", "The remaining notes are on the crystal's structure and ground state.", "r²SCAN+U can choose the wrong magnetic order, or give one to a crystal that really has none.", "A U can give moments to a compound with one d electron that really has none, as it does the metal SrVO₃, and VO₂, whose ions really pair.", "With a U, an order of the d orbitals can distort a crystal far more than it really does."], "values": {"band_gap_eV": 2.84, "gap_type": "indirect, but nearly direct", "least_direct_gap_eV": 2.87, "sizes_of_the_largest_moments_within_atomic_spheres_μB": {"V": 0.77, "O": 0.13}}, "structure": {"cell": {"a": 8.822, "b": 5.126, "c": 9.162, "beta": 108.38}, "sites": [["V", "2a", 0.1122, 0, 0.1446], ["V", "2a", 0.145, 0.4734, 0.6136], ["V", "2a", 0.3554, 0.9335, 0.8805], ["V", "2a", 0.3763, 0.4504, 0.3626], ["O", "2a", 0.0042, 0.0638, 0.2539], ["O", "2a", 0.2504, 0.9012, 0.9954], ["O", "2a", 0.2514, 0.402, 0.5008], ["O", "2a", 0.2929, 0.6912, 0.7551], ["O", "2a", 0.299, 0.1976, 0.2539], ["F", "2a", 0.0475, 0.286, 0.0021], ["F", "2a", 0.0472, 0.7834, 0.5008], ["F", "2a", 0.2067, 0.1837, 0.7548], ["F", "2a", 0.2081, 0.6846, 0.2437], ["F", "2a", 0.447, 0.7819, 0.4925], ["F", "2a", 0.4556, 0.2853, 0.999], ["F", "2a", 0.491, 0.0781, 0.7513]], "relaxed_in": "r²SCAN+U (U = 1 eV on V)", "starting_structure": "a calculated one from the Materials Project"}, "ground_state": {"method": "r²SCAN+U", "program": "dft", "energy_above_hull_meV_per_atom": 11, "band_gap_eV": 1.36, "magnetic_order": "antiferromagnetic"}, "notes_on_the_results": {"notes": ["The remaining notes are on the crystal's structure and ground state.", "The crystal's relaxation began in space group C2 with 16 atoms in the primitive cell, and didn't keep that symmetry."]}, "run_times": {"this_property": ["HSE06 single point with band energies (64 atoms, 8 k-points, bands at 6 k-points, spin-polarised): 8.0 min on 32 vCPUs (Intel Xeon)."]}}